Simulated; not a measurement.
{"material": "amorphous P₀.₆Hf₀.₄O₁.₆₇N₀.₄₂ on GaN", "family": "amorphous insulators on GaN and silicon carbide", "design": {"channel": "GaN", "host": "P", "guest": "Hf", "share": 0.4, "nitrogen": 0.2}, "what": "one cell of amorphous P₀.₆Hf₀.₄O₁.₆₇N₀.₄₂", "formula": "Hf14N15O58P21", "method": "Quenched from the melt with the learned potential PET-MAD, which also gave the vibrations, and relaxed with its cell in r²SCAN (our DFT code). The gap with vibrations is from one snapshot, so its difference from the gap at rest is noisy. A gap is at Γ. It passes over one filled level for every 20 anions, and up to as many empty ones that are spread over fewer than ten atoms. The optical permittivity is from r²SCAN in VASP.", "check_against_measurements": {"summary": "Barriers for holes were compared with 18 photoemission values from three groups, mostly of simple oxides on GaN. A change of insulator within one group's values was 0.63 eV off, against 1.03 eV for predicting no change, but among the metal oxides alone it was hardly better than predicting no change. Barriers for electrons failed the same check (1.6 eV off, no better than no change), and oxynitrides, the interface's own dipole and the other properties are unchecked.", "properties": {"barrier for holes": {"bar": "missed, with an error in a change of 0.63 eV, where 0.5 was allowed and predicting no change gives 1.03", "least_change_taken_as_resolved": "0.65 eV"}}, "failed": {"barrier for electrons": "an error in a change of 1.63 eV, against a bar of 0.50 and 1.60 for predicting no change"}}, "known_limit": "Against 12 measured cases on GaN and SiC, ten of this method's conduction edges were within about 0.8 eV, as often high as low. MgO's was about 3 eV too low, and that of an oxide of Al and Ti 1.5 eV too high. So a change in the barrier for electrons between insulators was no better than predicting none.", "caveats": ["By our own rule, a cell is partly crystallised if its cations' strongest Bragg peak is over half a perfect crystal's. Glassy ones have 0.15 to 0.4 of it, and some lie between.", "The hybrid's gaps of these glasses can miss those of real films by about 2 eV either way. Silica's is 9.9 eV against a measured 8.9 (Afanas'ev and Stesmans, 2000), and MgO's barriers on GaN are 2.3 eV for holes and 0.1 for electrons, against a measured 1.2 and 2.8 (Supardan and colleagues, 2019)."], "quench_ps": 13.8, "partly_crystallised": false, "density_g_cm3": 4.624, "optical_permittivity_zz": 2.954, "gap_ev": {"r2scan": 4.626, "hse06": 5.614, "dielectric_dependent_pbe0": 7.153, "dielectric_dependent_pbe0_with_vibrations": 7.085}, "cations": {"Hf": {"anions_around": 5.714, "median_bond_angstrom": 2.091}, "P": {"anions_around": 4.0, "median_bond_angstrom": 1.57}}, "largest_force_left_ev_angstrom": 0.039, "structure_from_learned_potential": {"lattice_angstrom": [[11.555, 0.0, 0.0], [0.0, 11.555, 0.0], [0.0, 0.0, 11.555]], "sites_fractional": [["Hf", 0.459, 0.1126, 0.2456], ["O", 0.049, 0.5859, 0.9531], ["O", 0.1172, 0.8686, 0.6988], ["Hf", 0.5894, 0.1449, 0.5348], ["O", 0.4434, 0.4901, 0.1443], ["O", 0.8035, 0.5167, 0.3006], ["O", 0.8522, 0.4882, 0.9079], ["O", 0.3029, 0.1191, 0.3102], ["O", 0.5198, 0.0534, 0.4123], ["O", 0.7147, 0.7945, 0.1279], ["N", 0.0538, 0.5965, 0.2591], ["O", 0.6608, 0.4962, 0.5103], ["O", 0.7028, 0.0319, 0.6354], ["N", 0.7227, 0.9337, 0.9222], ["P", 0.7929, 0.9305, 0.6256], ["Hf", 0.5496, 0.318, 0.8613], ["P", 0.1506, 0.6501, 0.1883], ["O", 0.9823, 0.3885, 0.0514], ["Hf", 0.4014, 0.6812, 0.5909], ["P", 0.5922, 0.3867, 0.5246], ["O", 0.6258, 0.4274, 0.2307], ["Hf", 0.1385, 0.4245, 0.9869], ["P", 0.8591, 0.3862, 0.0019], ["O", 0.5325, 0.6197, 0.6826], ["O", 0.4153, 0.2257, 0.585], ["O", 0.6502, 0.1409, 0.2396], ["O", 0.5624, 0.3514, 0.0337], ["P", 0.372, 0.9606, 0.6719], ["N", 0.2698, 0.6109, 0.6886], ["O", 0.4833, 0.0318, 0.67], ["O", 0.9002, 0.905, 0.0885], ["N", 0.343, 0.8991, 0.3832], ["P", 0.0935, 0.1468, 0.8791], ["Hf", 0.3971, 0.6563, 0.1485], ["O", 0.4576, 0.4319, 0.5416], ["P", 0.0089, 0.6991, 0.0003], ["O", 0.6236, 0.3084, 0.6271], ["N", 0.1085, 0.0926, 0.7538], ["N", 0.2529, 0.7261, 0.2477], ["P", 0.2015, 0.4959, 0.7083], ["Hf", 0.9347, 0.6132, 0.3792], ["N", 0.8469, 0.9281, 0.487], ["Hf", 0.2081, 0.0408, 0.4202], ["P", 0.3116, 0.1952, 0.0004], ["P", 0.8799, 0.0611, 0.4257], ["P", 0.7629, 0.4158, 0.2309], ["O", 0.8956, 0.6899, 0.0797], ["P", 0.3871, 0.3451, 0.6278], ["N", 0.8111, 0.2946, 0.2635], ["O", 0.9971, 0.7099, 0.5054], ["P", 0.1774, 0.9867, 0.7105], ["P", 0.8436, 0.8025, 0.1482], ["Hf", 0.5741, 0.8761, 0.0432], ["O", 0.4303, 0.38, 0.7464], ["P", 0.7934, 0.8276, 0.3881], ["O", 0.4929, 0.9638, 0.9199], ["O", 0.1546, 0.4142, 0.4202], ["O", 0.7757, 0.7125, 0.4518], ["O", 0.6864, 0.8897, 0.3492], ["O", 0.2964, 0.9684, 0.7882], ["N", 0.8739, 0.3986, 0.7068], ["O", 0.9913, 0.0844, 0.9379], ["O", 0.8098, 0.2765, 0.9639], ["O", 0.2065, 0.1159, 0.9562], ["N", 0.2483, 0.718, 0.4832], ["O", 0.2221, 0.5648, 0.107], ["N", 0.071, 0.5285, 0.665], ["O", 0.0047, 0.0812, 0.4518], ["O", 0.3732, 0.1212, 0.0875], ["O", 0.6729, 0.4314, 0.8138], ["P", 0.5207, 0.3851, 0.154], ["N", 0.8785, 0.7896, 0.2842], ["O", 0.7791, 0.5989, 0.7307], ["O", 0.4631, 0.2889, 0.2184], ["O", 0.4077, 0.835, 0.6645], ["O", 0.038, 0.3241, 0.5861], ["O", 0.1899, 0.2057, 0.495], ["O", 0.5408, 0.7417, 0.4922], ["O", 0.9201, 0.4884, 0.5059], ["O", 0.2535, 0.3062, 0.0493], ["O", 0.085, 0.277, 0.8834], ["O", 0.6243, 0.1757, 0.8314], ["O", 0.7234, 0.8218, 0.6477], ["O", 0.2105, 0.456, 0.8349], ["O", 0.9837, 0.7873, 0.9061], ["O", 0.8605, 0.0714, 0.2869], ["Hf", 0.1252, 0.7092, 0.6092], ["P", 0.9683, 0.4392, 0.618], ["O", 0.1322, 0.8821, 0.3703], ["N", 0.7665, 0.1477, 0.4453], ["O", 0.588, 0.2982, 0.4264], ["N", 0.2493, 0.3802, 0.6249], ["Hf", 0.6696, 0.6564, 0.5976], ["O", 0.1026, 0.7444, 0.0876], ["P", 0.1579, 0.3295, 0.5141], ["Hf", 0.6115, 0.0122, 0.8154], ["P", 0.2432, 0.8035, 0.3716], ["Hf", 0.5111, 0.8562, 0.3561], ["N", 0.2624, 0.0017, 0.5937], ["O", 0.4968, 0.7148, 0.2647], ["O", 0.472, 0.7412, 0.0254], ["O", 0.7861, 0.4491, 0.1003], ["Hf", 0.8921, 0.9415, 0.909], ["O", 0.3914, 0.2284, 0.9023], ["O", 0.8837, 0.949, 0.7181], ["P", 0.7929, 0.4772, 0.7819], ["P", 0.7594, 0.1744, 0.3013], ["O", 0.5121, 0.9503, 0.1889]]}, "structure_after_r2scan": {"lattice_angstrom": [[11.76, 0.085, -0.035], [0.085, 11.405, -0.089], [-0.035, -0.089, 11.481]], "sites_fractional": [["Hf", 0.463, 0.1138, 0.2432], ["O", 0.0475, 0.5867, 0.9495], ["O", 0.1225, 0.8714, 0.6961], ["Hf", 0.5873, 0.1434, 0.5362], ["O", 0.4479, 0.4905, 0.1309], ["O", 0.8043, 0.5181, 0.3003], ["O", 0.8524, 0.4893, 0.9097], ["O", 0.3123, 0.1229, 0.3119], ["O", 0.5209, 0.0512, 0.4116], ["O", 0.7152, 0.7911, 0.1267], ["N", 0.0556, 0.5972, 0.2562], ["O", 0.6517, 0.4966, 0.5056], ["O", 0.7038, 0.0361, 0.6368], ["N", 0.7231, 0.9345, 0.9258], ["P", 0.7912, 0.9316, 0.6283], ["Hf", 0.5493, 0.3192, 0.8574], ["P", 0.1508, 0.6512, 0.187], ["O", 0.9828, 0.3957, 0.0571], ["Hf", 0.4024, 0.673, 0.5926], ["P", 0.5835, 0.3878, 0.522], ["O", 0.6259, 0.432, 0.2293], ["Hf", 0.1371, 0.4259, 0.9899], ["P", 0.8635, 0.3862, 0.0032], ["O", 0.5352, 0.6208, 0.6859], ["O", 0.4129, 0.2257, 0.5847], ["O", 0.6497, 0.1373, 0.2372], ["O", 0.5728, 0.3465, 0.0308], ["P", 0.3738, 0.9582, 0.6732], ["N", 0.2688, 0.6109, 0.6884], ["O", 0.4847, 0.0259, 0.6675], ["O", 0.8953, 0.9069, 0.0918], ["N", 0.3453, 0.8976, 0.3808], ["P", 0.0964, 0.1484, 0.8796], ["Hf", 0.3948, 0.656, 0.1418], ["O", 0.4507, 0.436, 0.5418], ["P", 0.0078, 0.7011, 0.9999], ["O", 0.6168, 0.3121, 0.6264], ["N", 0.1133, 0.098, 0.7512], ["N", 0.2526, 0.7268, 0.2451], ["P", 0.1995, 0.4975, 0.7121], ["Hf", 0.938, 0.6112, 0.3773], ["N", 0.8415, 0.9279, 0.4894], ["Hf", 0.219, 0.0412, 0.4174], ["P", 0.3131, 0.1971, 0.0004], ["P", 0.8732, 0.0639, 0.4311], ["P", 0.7611, 0.4167, 0.23], ["O", 0.8974, 0.6896, 0.0791], ["P", 0.3833, 0.3466, 0.6286], ["N", 0.8058, 0.2928, 0.2631], ["O", 0.0031, 0.711, 0.501], ["P", 0.1825, 0.9896, 0.7094], ["P", 0.8415, 0.8018, 0.1485], ["Hf", 0.5753, 0.8722, 0.0418], ["O", 0.4272, 0.3849, 0.7471], ["P", 0.7913, 0.825, 0.3906], ["O", 0.4966, 0.9587, 0.9163], ["O", 0.1515, 0.4162, 0.4219], ["O", 0.7792, 0.7106, 0.4574], ["O", 0.6831, 0.8829, 0.3508], ["O", 0.2989, 0.9709, 0.789], ["N", 0.8768, 0.3978, 0.707], ["O", 0.9993, 0.0828, 0.9378], ["O", 0.8233, 0.2724, 0.9626], ["O", 0.2097, 0.1183, 0.954], ["N", 0.253, 0.7175, 0.4822], ["O", 0.2216, 0.5645, 0.1036], ["N", 0.0711, 0.53, 0.668], ["O", 0.9921, 0.0876, 0.4644], ["O", 0.3731, 0.1194, 0.0866], ["O", 0.6779, 0.4254, 0.815], ["P", 0.5259, 0.3857, 0.1485], ["N", 0.8747, 0.7869, 0.2855], ["O", 0.7753, 0.5975, 0.7321], ["O", 0.4671, 0.2913, 0.2126], ["O", 0.4063, 0.8298, 0.6685], ["O", 0.0402, 0.3236, 0.5876], ["O", 0.1882, 0.2047, 0.4921], ["O", 0.5387, 0.7378, 0.493], ["O", 0.9208, 0.4897, 0.5081], ["O", 0.254, 0.3086, 0.0519], ["O", 0.0833, 0.2803, 0.8867], ["O", 0.6198, 0.1732, 0.8269], ["O", 0.719, 0.8249, 0.6519], ["O", 0.2118, 0.4586, 0.8388], ["O", 0.981, 0.791, 0.907], ["O", 0.8566, 0.0691, 0.2905], ["Hf", 0.1288, 0.7103, 0.6055], ["P", 0.9697, 0.4403, 0.6202], ["O", 0.1376, 0.8853, 0.372], ["N", 0.7576, 0.149, 0.4463], ["O", 0.5771, 0.2969, 0.4239], ["N", 0.2471, 0.3792, 0.6262], ["Hf", 0.6677, 0.6562, 0.5987], ["O", 0.1009, 0.7468, 0.0873], ["P", 0.1561, 0.33, 0.515], ["Hf", 0.6133, 0.006, 0.8139], ["P", 0.2462, 0.8028, 0.371], ["Hf", 0.511, 0.8513, 0.3561], ["N", 0.267, 0.0025, 0.5938], ["O", 0.492, 0.7084, 0.2631], ["O", 0.4734, 0.7382, 0.0221], ["O", 0.7841, 0.4473, 0.0991], ["Hf", 0.8898, 0.9462, 0.9134], ["O", 0.393, 0.2316, 0.9043], ["O", 0.8811, 0.9487, 0.7219], ["P", 0.7936, 0.4751, 0.7835], ["P", 0.7553, 0.1728, 0.3016], ["O", 0.5124, 0.9471, 0.1876]]}, "run_times": ["r²SCAN and HSE06 on the channel's crystal in our DFT code (4 atoms): 11 s on 16 vCPUs (Intel Xeon).", "melt, quench and vibrations of the glass with PET-MAD, 6 runs (108 atoms): 2,049 to 2,199 s each on 4 vCPUs (AMD EPYC).", "r²SCAN relaxation of the glass in our DFT code, 5 runs (108 atoms): 284 to 940 s each on 16 vCPUs (Intel Xeon).", "levels of the glass in our DFT code, once with HSE06 and twice with dielectric-dependent PBE0, 5 runs (108 atoms): 391 to 708 s each on 16 vCPUs (AMD EPYC, Intel Xeon).", "r²SCAN relaxation of the glass in our DFT code, with no result: 1,705 s on 16 vCPUs (Intel Xeon).", "melt and quench of the insulator on the channel with PET-MAD, 10 runs (290 atoms): 586 to 1,503 s each on 16 vCPUs (AMD EPYC, Intel Xeon).", "r²SCAN relaxation of the stack in our DFT code, 10 runs (380 atoms): 399 to 1,346 s each on 16 vCPUs (AMD EPYC, Intel Xeon)."]}